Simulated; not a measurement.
{"formula": "KGdMgTe3", "space_group": "Cmcm", "property": "band gap", "method": {"name": "HSE06, without phonons or spin–orbit coupling, but for the values that name the coupling", "program": "dft", "known_error": "In our tests on 150 semiconductors to which it gave 1 to 4 eV, HSE06 missed the measured gap by 0.3 eV on average, and was up to about 1 eV too narrow in ionic ones."}, "notes": ["Whether the gap is direct is judged in the zone of the magnetic cell, which is twice as large as the crystal's primitive cell and folds its bands.", "That is with the moments along c, and is only an estimate, since a magnet's band edges may be other states in the two methods.", "The remaining notes are on the crystal's structure and ground state.", "r²SCAN+rVV10 can choose the wrong magnetic order, or give one to a crystal that really has none."], "caution": "The crystal's structure or ground state is in some doubt; see the notes after the results.", "values": {"band_gap_eV": 2.33, "gap_type": "indirect", "least_direct_gap_eV": 2.4, "band_gap_with_spin_orbit_eV": 1.99}, "structure": {"cell": {"a": 4.499, "b": 15.439, "c": 11.845}, "sites": [["K", "4c", 0, 0.2495, 0.25], ["Gd", "4a", 0, 0, 0], ["Mg", "4c", 0, 0.5346, 0.25], ["Te", "4c", 0, 0.9264, 0.25], ["Te", "8f", 0, 0.3668, 0.5571]], "relaxed_in": "r²SCAN+rVV10", "starting_structure": "a calculated one from the Open Quantum Materials Database"}, "ground_state": {"method": "r²SCAN+rVV10", "program": "dft", "energy_above_hull_meV_per_atom": 30, "band_gap_eV": 1.96, "band_gap_with_spin_orbit_eV": 1.62, "magnetic_order": "antiferromagnetic"}, "notes_on_the_results": {"notes": ["The gap with spin–orbit coupling is HSE06's, less the 0.34 eV that the coupling takes from the gap in r²SCAN+rVV10 on this structure.", "The remaining notes are on the crystal's structure and ground state.", "The ground state's band edges weren't searched for again with spin–orbit coupling, so its gap with that may be too wide."]}, "run_times": {"this_property": ["HSE06 single point with band energies (24 atoms, 12 k-points, bands at 7 k-points, spin-polarised): 3.5 min on 32 vCPUs (Intel Xeon).", "PBEsol+U single point (24 atoms, 4 k-points, spin-polarised): 17 s on 4 vCPUs (Intel Xeon).", "HSE06 single point (24 atoms, 12 k-points, spin-polarised): 58 s on 32 vCPUs (Intel Xeon).", "Together these used 2.4 vCPU-hours."]}}